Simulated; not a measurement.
{"material": "amorphous SiO₂/largely crystalline HfO₂ with an oxide layer of 75% Gd and 25% V", "family": "dipole layers between amorphous silica and largely crystalline hafnia", "design": {"dopant": "V", "codopant": "Gd", "share": 75}, "added_cations_1e14_per_cm2": {"Gd": 5.44, "V": 1.81}, "method": "Learned potentials made this structure. NEP89 quenched the two films, and PET-MAD relaxed them, and then, with every mass set to 25 u, melted the middle of the stack at 5000 K, held it at 3200 K for 4.5 ps, cooled it to 1400 K in 9 ps and then to 100 K, and relaxed it. r²SCAN in VASP at 420 eV (PAW, Γ point, dipole correction) then relaxed it for up to 12 steps, towards 0.12 eV/Å. Atoms tagged 0 stayed where the potentials put them, and those tagged 2 moved as one body. A threshold shift is the vacuum step of a blank, which is the same stack with a layer of HfO₂, less this stack's. The learned potential is poor for open 4f shells, so it melted Y in place of Gd, and only the DFT relaxation tells the two apart. There Gd is trivalent, with its 4f electrons held in the core, so their levels are left out of the gap. Our DFT code has no PAW file of Eu, Gd or Yb with 4f in the core, so VASP calculated these cells. The undoped ones are our DFT code's.", "check_against_measurements": "This method missed its check: for six elements, differences between mean shifts were 0.32 V off, where 0.25 was allowed and predicting no change gives 0.44. That supports a large change's direction, and not its size. The other quantities are unchecked. Measured with Gd alone, in other stacks: about −0.35 V from a cap of unknown dose, though +0.11 V without the gate's silicon overlayer (Caraveo-Frescas et al., Applied Physics Letters, 2012). No measured shift was compared for V.", "limits": "There is no silicon channel, gate metal or fixed charge, and the layer was put at the interface by hand. The potentials have no explicit long-range electrostatics. PET-MAD's energies favour large dipoles more than r²SCAN's do, so it probably exaggerates differences between layers. The slab's free faces can set its gap. The melt's height is fixed by an assumed volume for each oxide, which the added thickness mostly repeats.", "note": "This is one small glass. Its step scatters from glass to glass by 0.6 to 1.2 V, depending on the layer, so only the mean of many is a prediction. A state's shares are of its weight inside VASP's PAW spheres, and another division would give other shares.", "zero_of_the_shifts": "The blank only adds HfO₂ to HfO₂, which should shift nothing, yet its vacuum step lies 0.26 ± 0.05 V from that of the stack with no layer, for an unknown cause. So the zero of these shifts is unsure by about that much, and those from the blank were mostly more negative than the measured ones.", "threshold_shift_of_all_cells_V": {"mean": -0.349, "standard_error": 0.066, "cells": 128, "mean_from_the_stack_with_no_layer": -0.084}, "r2SCAN": {"vacuum_step_hafnia_less_silica_eV": -1.244, "slab_gap_eV": 2.42, "highest_filled_state_shares": {"O": 0.87, "Si": 0.0, "Hf": 0.13, "V": 0.0, "Gd": 0.0}, "lowest_empty_state_shares": {"O": 0.19, "Si": 0.0, "Hf": 0.05, "V": 0.75, "Gd": 0.01}, "threshold_shift_V": -0.433, "largest_force_left_eV_per_angstrom": 0.135, "dopants": {"Gd": {"effective_coordination_number": 5.31, "oxygen_bond_angstrom": 2.289, "share_of_its_oxygens_on_Si": 0.31, "share_of_its_oxygens_on_Hf": 0.66}, "V": {"effective_coordination_number": 3.95, "oxygen_bond_angstrom": 1.727, "share_of_its_oxygens_on_Si": 0.0, "share_of_its_oxygens_on_Hf": 0.88}}, "Si_O_Si_bridges": 44, "oxygens_on_one_Si": 8, "O_O_bonds": 0}, "structure_from_the_learned_potentials": {"cell_angstrom": [10.5, 10.5, 30.0], "elements": "O O O O Si O O Si Si Si O O Si O O O O Si Si O O O O O Si Si O Si O O O O O Si Si Si O Si Si Si Si O O O O O O Si O O O O O O O O O O Si Si Si O O Si O O Si O O O Si O O O Hf O O Hf O O O Hf O O Hf O Hf Hf O O O O Hf Hf Hf O O O Hf Hf O O O O O O O Hf Hf Hf Hf O O Hf Hf O O O O Hf O O Hf Hf O Hf O Hf O O O Hf O O O O O O Hf O O O O O O V V Gd Gd O O Gd O O O Gd O Gd O Gd O O O O O O", "tags": "0100101111100111011011101001101010000000011100100110101000010000011011102121121212222122211211122112222222111111122211111211211212121212222212111111111111111111111111", "positions_angstrom": [[6.782, 2.084, 7.702], [9.088, 8.448, 10.847], [2.41, 1.189, 8.499], [6.141, 0.869, 5.462], [0.474, 6.302, 12.534], [6.708, 7.78, 6.73], [5.118, 7.557, 12.287], [10.427, 2.013, 11.112], [10.222, 5.046, 9.998], [5.889, 8.881, 12.984], [2.405, 2.886, 12.623], [4.824, 8.987, 5.583], [7.979, 6.825, 7.149], [4.977, 2.421, 12.114], [4.788, 6.016, 10.152], [0.733, 5.928, 10.952], [10.348, 5.186, 8.384], [2.383, 0.435, 9.915], [8.345, 7.27, 10.027], [9.706, 1.882, 8.104], [1.277, 1.214, 10.751], [9.421, 6.37, 20.941], [8.792, 5.738, 10.338], [5.014, 4.557, 7.899], [5.14, 0.984, 11.304], [10.426, 5.354, 6.768], [1.465, 5.712, 6.317], [1.402, 1.98, 13.528], [2.102, 9.378, 9.56], [2.702, 5.34, 8.594], [10.306, 3.5, 10.48], [10.083, 3.88, 6.212], [10.464, 2.05, 12.735], [9.359, 0.531, 8.939], [7.016, 2.098, 6.089], [4.957, 0.007, 6.19], [5.346, 5.989, 5.64], [6.513, 0.741, 8.559], [1.21, 9.049, 8.222], [5.143, 7.518, 6.25], [9.977, 2.309, 6.558], [6.808, 7.404, 10.438], [9.909, 9.671, 13.062], [0.278, 4.904, 13.32], [9.336, 6.486, 6.273], [7.905, 10.429, 8.577], [3.716, 0.514, 10.777], [2.366, 6.455, 7.467], [0.948, 1.643, 6.223], [5.681, 10.315, 12.259], [6.109, 1.197, 10.048], [7.331, 5.355, 7.338], [9.584, 7.068, 12.923], [8.602, 1.874, 5.749], [3.701, 3.761, 10.349], [1.222, 7.476, 8.013], [6.362, 3.542, 5.689], [3.753, 7.246, 7.113], [2.174, 0.802, 6.903], [5.866, 6.416, 11.294], [5.979, 4.816, 6.619], [10.334, 9.829, 8.498], [5.356, 10.391, 7.788], [4.13, 4.898, 9.215], [1.809, 9.721, 6.875], [4.108, 4.758, 12.985], [3.72, 3.554, 11.977], [3.577, 0.885, 6.083], [9.284, 1.051, 10.477], [6.562, 5.287, 12.161], [8.997, 8.531, 12.482], [8.545, 7.534, 8.468], [7.71, 5.588, 22.711], [0.028, 0.89, 17.727], [2.458, 6.707, 23.008], [7.853, 1.969, 18.041], [7.895, 5.435, 18.553], [9.46, 1.456, 23.009], [6.041, 6.114, 20.864], [7.708, 8.114, 22.519], [2.106, 0.566, 13.838], [4.208, 4.124, 24.108], [4.2, 2.867, 22.525], [5.959, 8.08, 24.471], [2.458, 1.458, 23.009], [0.089, 5.986, 18.549], [5.96, 6.706, 23.003], [4.208, 9.373, 24.106], [2.461, 5.273, 24.538], [2.057, 9.522, 20.621], [9.304, 3.771, 20.232], [0.705, 8.114, 22.522], [8.053, 9.764, 20.698], [1.582, 7.036, 16.76], [3.541, 2.658, 19.619], [5.962, 5.272, 24.532], [0.706, 2.864, 22.527], [4.532, 8.292, 19.808], [10.039, 4.281, 14.999], [5.96, 1.456, 23.008], [9.459, 2.829, 24.48], [2.456, 8.081, 24.477], [5.958, 0.02, 24.534], [2.46, 0.022, 24.536], [4.208, 0.341, 22.716], [7.708, 2.864, 22.524], [4.135, 0.627, 18.964], [0.967, 8.07, 20.168], [7.903, 5.197, 20.52], [7.429, 1.683, 15.938], [3.953, 10.011, 20.604], [2.249, 6.635, 20.951], [7.464, 9.872, 18.845], [0.708, 9.369, 24.107], [7.709, 9.368, 24.105], [9.46, 0.019, 24.536], [2.793, 1.455, 20.972], [9.655, 8.892, 19.76], [5.522, 2.801, 19.58], [6.129, 1.027, 18.845], [9.132, 0.962, 20.694], [7.709, 0.339, 22.718], [1.468, 2.208, 17.018], [4.193, 6.386, 20.014], [9.458, 8.077, 24.474], [9.604, 2.133, 19.083], [2.099, 7.599, 18.556], [7.71, 4.122, 24.104], [6.08, 0.214, 20.844], [9.458, 5.271, 24.534], [3.099, 4.511, 20.137], [0.709, 4.121, 24.111], [5.915, 1.738, 14.564], [5.958, 2.832, 24.476], [1.168, 2.824, 19.061], [0.709, 0.338, 22.716], [0.711, 5.586, 22.718], [2.458, 2.831, 24.481], [9.461, 6.705, 23.004], [4.2, 8.116, 22.522], [5.836, 0.715, 16.88], [4.208, 5.59, 22.717], [4.798, 5.621, 18.237], [0.885, 5.277, 16.087], [3.3, 3.319, 17.457], [4.317, 4.695, 16.89], [9.34, 5.227, 17.61], [3.638, 6.897, 14.003], [9.258, 9.61, 17.45], [8.519, 0.148, 15.736], [9.782, 3.55, 17.261], [6.234, 3.768, 13.731], [0.946, 2.656, 15.008], [8.206, 3.298, 14.796], [8.897, 5.779, 16.088], [0.954, 9.252, 14.425], [1.668, 7.256, 13.109], [0.91, 4.662, 20.455], [5.042, 8.885, 14.356], [4.358, 0.325, 15.339], [2.614, 8.186, 15.444], [3.391, 5.792, 15.982], [0.106, 8.332, 16.32], [5.576, 4.264, 15.869], [2.601, 0.815, 16.486], [7.459, 8.583, 13.033]]}, "structure_after_r2SCAN": {"cell_angstrom": [10.5, 10.5, 30.0], "elements": "O O O O Si O O Si Si Si O O Si O O O O Si Si O O O O O Si Si O Si O O O O O Si Si Si O Si Si Si Si O O O O O O Si O O O O O O O O O O Si Si Si O O Si O O Si O O O Si O O O Hf O O Hf O O O Hf O O Hf O Hf Hf O O O O Hf Hf Hf O O O Hf Hf O O O O O O O Hf Hf Hf Hf O O Hf Hf O O O O Hf O O Hf Hf O Hf O Hf O O O Hf O O O O O O Hf O O O O O O V V Gd Gd O O Gd O O O Gd O Gd O Gd O O O O O O", "tags": "0100101111100111011011101001101010000000011100100110101000010000011011102121121212222122211211122112222222111111122211111211211212121212222212111111111111111111111111", "positions_angstrom": [[6.782, 2.084, 7.702], [9.167, 8.481, 10.772], [2.41, 1.189, 8.499], [6.141, 0.869, 5.462], [0.676, 6.342, 12.446], [6.708, 7.78, 6.73], [5.245, 7.527, 12.275], [10.463, 2.025, 11.116], [10.274, 5.057, 9.996], [6.046, 8.819, 12.972], [2.507, 2.834, 12.6], [4.824, 8.987, 5.583], [7.979, 6.825, 7.149], [5.058, 2.356, 12.135], [4.792, 6.05, 10.116], [0.838, 5.967, 10.86], [10.348, 5.186, 8.384], [2.406, 0.429, 9.918], [8.396, 7.282, 10.024], [9.706, 1.882, 8.104], [1.301, 1.213, 10.746], [9.924, 6.286, 20.922], [8.868, 5.774, 10.389], [5.014, 4.557, 7.899], [5.174, 0.925, 11.326], [10.426, 5.354, 6.768], [1.465, 5.712, 6.317], [1.496, 1.925, 13.496], [2.111, 9.375, 9.557], [2.702, 5.34, 8.594], [10.355, 3.515, 10.479], [10.083, 3.88, 6.212], [10.543, 2.122, 12.736], [9.359, 0.531, 8.939], [7.016, 2.098, 6.089], [4.957, 0.007, 6.19], [5.346, 5.989, 5.64], [6.513, 0.741, 8.559], [1.21, 9.049, 8.222], [5.143, 7.518, 6.25], [9.977, 2.309, 6.558], [6.853, 7.412, 10.394], [9.967, 9.921, 12.894], [0.292, 4.971, 13.202], [9.336, 6.486, 6.273], [7.905, 10.429, 8.577], [3.742, 0.492, 10.779], [2.366, 6.455, 7.467], [0.948, 1.643, 6.223], [5.694, 10.255, 12.297], [6.134, 1.15, 10.064], [7.331, 5.355, 7.338], [9.962, 7.355, 12.923], [8.602, 1.874, 5.749], [3.786, 3.759, 10.371], [1.222, 7.476, 8.013], [6.362, 3.542, 5.689], [3.753, 7.246, 7.113], [2.174, 0.802, 6.903], [5.918, 6.4, 11.23], [5.979, 4.816, 6.619], [10.334, 9.829, 8.498], [5.356, 10.391, 7.788], [4.13, 4.898, 9.215], [1.809, 9.721, 6.875], [4.247, 4.684, 13.028], [3.832, 3.513, 12.001], [3.577, 0.885, 6.083], [9.303, 1.079, 10.474], [6.638, 5.241, 12.036], [9.148, 8.691, 12.384], [8.545, 7.534, 8.468], [8.182, 5.534, 22.686], [0.448, 0.878, 17.685], [2.93, 6.654, 22.982], [8.286, 1.91, 18.0], [8.315, 5.486, 18.598], [9.932, 1.402, 22.984], [6.534, 6.093, 20.89], [8.18, 8.061, 22.494], [2.119, 0.483, 13.78], [4.68, 4.07, 24.082], [4.672, 2.813, 22.499], [6.431, 8.026, 24.445], [2.93, 1.405, 22.984], [0.581, 5.893, 18.43], [6.432, 6.652, 22.977], [4.68, 9.319, 24.08], [2.933, 5.22, 24.512], [2.541, 9.518, 20.765], [9.711, 3.732, 20.151], [1.178, 8.06, 22.496], [8.478, 9.767, 20.704], [1.801, 7.086, 16.72], [3.908, 2.579, 19.528], [6.434, 5.218, 24.506], [1.179, 2.811, 22.501], [4.863, 8.173, 19.781], [10.315, 4.283, 14.944], [6.432, 1.403, 22.982], [9.932, 2.775, 24.454], [2.928, 8.027, 24.452], [6.431, -0.033, 24.509], [2.932, -0.031, 24.51], [4.68, 0.288, 22.69], [8.18, 2.81, 22.498], [4.574, 0.539, 18.936], [1.401, 8.136, 20.225], [8.37, 5.156, 20.535], [7.819, 1.642, 15.892], [4.416, 9.941, 20.581], [2.692, 6.618, 20.877], [7.865, 9.843, 18.866], [1.181, 9.316, 24.081], [8.182, 9.315, 24.079], [9.932, -0.035, 24.51], [3.27, 1.428, 20.954], [10.051, 8.872, 19.873], [5.881, 2.779, 19.434], [6.546, 1.003, 18.815], [9.579, 0.96, 20.672], [8.182, 0.286, 22.692], [1.796, 2.254, 16.948], [4.683, 6.263, 20.102], [9.93, 8.024, 24.448], [10.025, 2.087, 19.045], [2.142, 7.978, 18.432], [8.183, 4.069, 24.079], [6.506, 0.244, 20.846], [9.93, 5.218, 24.508], [3.554, 4.432, 20.134], [1.182, 4.067, 24.085], [6.292, 1.669, 14.527], [6.43, 2.778, 24.45], [1.585, 2.77, 19.022], [1.182, 0.284, 22.691], [1.183, 5.533, 22.692], [2.93, 2.777, 24.456], [9.933, 6.652, 22.979], [4.672, 8.063, 22.496], [6.256, 0.684, 16.861], [4.68, 5.536, 22.691], [5.259, 5.594, 18.302], [1.2, 5.328, 15.89], [3.614, 3.405, 17.428], [4.65, 4.762, 16.932], [9.713, 5.179, 17.606], [3.877, 6.813, 14.061], [9.667, 9.581, 17.434], [8.948, 0.147, 15.695], [10.192, 3.513, 17.229], [6.497, 3.718, 13.687], [1.158, 2.653, 14.974], [8.483, 3.304, 14.819], [9.194, 5.706, 16.091], [1.032, 9.074, 14.186], [1.973, 7.152, 12.991], [1.341, 4.645, 20.434], [5.334, 8.754, 14.409], [4.738, 0.248, 15.359], [2.784, 8.204, 15.37], [3.671, 5.934, 16.182], [0.266, 8.218, 16.148], [5.805, 4.357, 15.756], [3.023, 0.96, 16.44], [7.623, 8.573, 12.952]]}, "run_times": ["melt and quench of 2 cells with the learned potential PET-MAD, 64 runs (166 atoms): 2,123 to 7,068 s each on 4 vCPUs (AMD EPYC, Intel Xeon).", "r²SCAN relaxation in VASP, 128 runs (166 atoms): 1,186 to 7,533 s each on 16 vCPUs (AMD EPYC, Intel Xeon).", "HSE06 single point in VASP, 4 runs (166 atoms): 1,596 to 2,105 s each on 16 vCPUs (AMD EPYC)."]}